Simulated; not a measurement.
{"title": "Selective deposition: binding and first reactions of Ta(NMe₂)₅ [pentakis(dimethylamido)tantalum] on bare Ru(0001)", "notation": "A star marks what is bound to the surface. NMe₂ is dimethylamido.", "series": [{"series": "Selective deposition: Ta(NMe₂)₅ [pentakis(dimethylamido)tantalum] on each surface", "what_changes": "the surface"}, {"series": "Selective deposition: each precursor on bare Ru(0001)", "what_changes": "the precursor"}], "method": {"slab": "The slab was cut from the bulk crystal, with 4 atomic layers. The lowest 2 are held at the bulk's places. For this record DFT relaxed all but the 32 held atoms of the slab's 64 (Ru₆₄), in a periodic cell of 10.79 by 10.79 Å at 120° (1.01 nm²) that is 27.5 Å high.", "dft": "Plane-wave PAW DFT, with a cutoff of 510 eV (around which the plane waves fade out), a 3×3 mesh of k-points shifted from Γ by 0.5 and 0.5 of a step, Gaussian smearing of 0.2 eV and a dipole correction. Each gas is one molecule in a box, at the same cutoff. Structures were converged on r²SCAN+rVV10's own forces, to 0.03 eV/Å unless a doubt says otherwise, by our optimiser, in which a learned potential only chooses the next point. Each energy is then a single point with a search for lower electronic states, magnetic ones included. The values in optB88-vdW, rev-vdW-DF2 and RPBE are such single points on r²SCAN+rVV10's structures, and not those methods' own minima or saddles. RPBE has no dispersion term, so can put a state that dispersion binds, as it does a large adsorbed molecule, far too high.", "search_for_poses": "Poses of the whole molecule were proposed by the learned potential PET-MAD-S 1.6.0 and another learned potential, from 240 starts and by brief heating. DFT relaxed 7 of the lowest. The bound state is the lowest that stayed whole, of those and of the reactions' own starts, and a lower one may exist.", "search_for_reactions": "The sorts of reaction were chosen by rule, from the molecule's groups and the face's sites. Each was searched with the potential PET-MAD (PET-MAD-S 1.6, learned from r²SCAN without spin), with D3(BJ) added, from many docked starts at a few sites of each kind and from the lowest poses, by climbing from half-made bonds and by driving them. DFT followed the likeliest paths of the likeliest sorts, going by their tops and by how firmly their products are held. A product is its own path's, and a lower one may lie at another site. A saddle has a negative curvature in DFT, and was followed down on both sides. No barrier was searched for between the gas, the bound state and a path's own start. A lower path, or another reaction altogether, may exist.", "warnings": "The optimiser's points go through the program's interface for dynamics, which can warn of a trajectory's energy whenever the search jumps to an unrelated structure. A real change of electronic state at a given structure shows against its single point, and is then listed as a doubt.", "states": "All of these are r²SCAN+rVV10's, unless a key names another method. An atom's number is its place in the cell, and a bonded neighbour is any atom within about 1.3 times the sum of the covalent radii, which at a saddle can be a mere contact. Energies count from the surface before the step, with any arriving gas far away. An imaginary wavenumber is from DFT's curvature along a direction that the optimiser's model gave, so its size is a lower limit. Where a molecule has no bound empty level, its LUMO is a state of its box. A d band's centre is taken from 10 eV below the Fermi level to 5 eV above. The dipole is the whole cell's, and is positive where its positive end is on top. Lists of vibrations hold the other atoms still, and so can give a smaller imaginary one. Positions are those of the molecule and the atoms that hold it, with the vacuum along +z."}, "known_errors": ["This method's transition states missed our check against measurements: r²SCAN+rVV10 put 18 of 19, mostly of small molecules on silicon and metals, lower against the gas than experiments do, and was off by 0.38 eV on average (76% of their mean size, or 3.7 decades in a rate at 250 °C), and rev-vdW-DF2 by 0.30 eV (59%). A second check judged r²SCAN+rVV10's mean errors by pass marks that we fixed beforehand. Its measurements are mostly of small molecules, and its desorptions mostly of weakly bound ones, near 200 K. The 55 free-energy barriers to desorption from metals were 22% off, mostly too high, which passes, but is no better than guessing one value for all (rev-vdW-DF2 was 30% off, mostly too low, and misses). Without Au and Ag r²SCAN+rVV10's error is 32%, which would miss. The 31 on bare oxides and graphite were 18% off, which passes (rev-vdW-DF2 was 29% off, and misses). The 20 prefactors of desorption were 1.5 decades off, mostly too high, which only just passes, but is no better than guessing one value for all. The 16 free-energy barriers to a first reaction on metals were 26% off, mostly too low, which misses (rev-vdW-DF2 was 26% off, mostly too low, and misses). The 14 free-energy barriers to a layer's decomposition on metals were 51% off, mostly too high, which misses, and is no better than guessing one value for all (rev-vdW-DF2 was 50% off, and misses). The worst was four times too high, in a perfect layer that left its fragments no free site, and 3 more layers gave no value. The 10 chances that a precursor reacts at a collision were 4.2 decades off, too high in 8, which misses, and is no better than guessing one value for all (rev-vdW-DF2 was 4.0 decades off, too high in 8, and misses). About half of those references are our estimates from the dose that saturates a face, whereas the calculation is for its best site. The 12 chances that H₂ or CH₄ reacts at a collision with a metal were 1.6 decades off, too high in 12, which passes (rev-vdW-DF2 was 1.0 decades off, too high in 10, and passes). The 43 full layers' densities were 27% off, which misses. On metals the outcome was right for 42 of 43 molecules that react on heating, and 18 of 27 that leave whole, which misses. Another 5 of its slowest cases hadn't ended. No rate was checked for a precursor of Mo, Ru or Hf, on a native oxide, or for any precursor on a layer.", "In r²SCAN+rVV10, 39 bound states moved by 0.02 eV on average (1% of the binding), and by 0.2 eV at most. The tops of 34 fastest reactions moved by 0.11 eV (11% of the barrier): four were lower by 0.1 to 0.5 eV, and three were higher, the worst by 0.8 and 1.2 eV. Once a slower reaction's top fell by 0.5 eV, which made it the fastest. Both searches share their potentials and their rules for sites, so they can miss the same path.", "Outside the rates, energies are electronic ones, extrapolated to no smearing, with no zero-point, thermal or entropy terms and no spin–orbit coupling. They hold for this slab and coverage, and the slab's size wasn't varied for this case.", "The face is one ideal slab, without steps, defects or impurities other than any that its description names, and it carries one such molecule in each cell.", "These are calculated steps on ideal slabs, and no forecast of whether or where a film grows, even where the methods agree. A rule that we built on such steps called 22 of 50 published cases of selective deposition rightly (44%), where always saying “no selectivity” gets 25."], "binding": {"value": {"quantity": "adsorption energy, which is negative where it binds. With its sign turned it's the barrier to desorption, if none lies in the way of adsorption", "eV": {"r²SCAN+rVV10": -2.4, "optB88-vdW": -1.6, "rev-vdW-DF2": -1.68, "RPBE": 2.46}, "agreement": "The slab's 3 methods with dispersion agree on the sign, and span 0.80 eV, or 33% of r²SCAN+rVV10's value. RPBE, without dispersion, has the opposite sign to r²SCAN+rVV10."}, "relaxed_poses_above_the_lowest_in_r²SCAN+rVV10_eV": "0.00, 0.00, 0.02, 0.02, 0.26, 0.69, 0.76. These are the relaxations' own energies, before any search for a lower magnetic state.", "held_by": "4 bonds between its Ta and the face's Ru, 3 bonds between its N and the face's Ru and 1 bond between its C and the face's Ru", "shortest_distances_Å": {"its Ta to the face's Ru": 2.73, "its N to the face's Ru": 2.18, "its C to the face's Ru": 2.44}, "its_most_stretched_bond": "Ta–N, by 14%", "states": {"the surface alone": {"bonded_neighbours_Å": {"Ru49": "9 Ru at 2.57 to 2.70", "Ru54": "9 Ru at 2.57 to 2.70"}, "bader_charges_e": {"Ru49": -0.06, "Ru54": -0.06}, "work_function_eV": 5.15, "d_band_centres_from_the_fermi_level_eV": {"Ru49": -1.65, "Ru54": -1.65}, "dipole_e_Å": 0.02}, "the free molecule": {"bonded_neighbours_Å": {"Ta65": "N94 1.98, N67 2.03, N103 2.03, N76 2.04, N85 2.04"}, "bader_charges_e": {"Ta65": 2.64}, "homo_lumo_gap_eV": {"r²SCAN+rVV10": 3.62}}, "the bound molecule": {"bonded_neighbours_Å": {"Ru49": "9 Ru at 2.58 to 2.77, Ta65 2.73", "Ru54": "N67 2.18, 9 Ru at 2.69 to 2.77, Ta65 2.87", "Ta65": "N103 2.08, N94 2.09, N67 2.23, N85 2.29, N76 2.32, Ru49 2.73, Ru54 2.87, Ru53 3.34, Ru50 3.35"}, "bader_charges_e": {"Ru49": -0.28, "Ru54": 0.01, "Ta65": 2.37, "sum over the atoms from the gas": -0.25}, "work_function_eV": 3.25, "dipole_e_Å": 1.05}}, "vibrations": {"method": "r²SCAN+rVV10, harmonic, with imaginary wavenumbers written as negative", "moving_atoms": "C10H30N5Ta", "zero_point_energy_less_the_reactants_eV": -0.01, "wavenumbers_per_cm": [3229, 3211, 3160, 3132, 3130, 3071, 3027, 3013, 3005, 2991, 2987, 2967, 2965, 2958, 2952, 2943, 2941, 2935, 2929, 2929, 2915, 2906, 2901, 2846, 2839, 2826, 2777, 2709, 2644, 2621, 1596, 1570, 1513, 1504, 1499, 1494, 1492, 1489, 1480, 1476, 1474, 1470, 1466, 1460, 1456, 1451, 1447, 1439, 1438, 1433, 1428, 1423, 1421, 1416, 1413, 1407, 1370, 1349, 1340, 1328, 1249, 1209, 1192, 1185, 1184, 1155, 1144, 1140, 1134, 1133, 1130, 1121, 1097, 1093, 1090, 1084, 1081, 1081, 1079, 1066, 1057, 1020, 1010, 1000, 992, 963, 944, 908, 899, 894, 565, 561, 550, 539, 532, 529, 506, 451, 445, 429, 418, 396, 385, 356, 355, 349, 342, 323, 318, 309, 305, 295, 291, 276, 273, 266, 260, 255, 250, 242, 239, 226, 217, 211, 187, 178, 168, 147, 143, 134, 125, 99, 95, 82, 75, 61, 55, 32]}, "positions_Å": "Ru49 1.32 0.78 12.31; Ru50 -0.01 3.08 12.42; Ru52 2.69 -1.57 12.29; Ru53 4.03 0.73 12.45; Ru54 2.72 3.17 12.48; Ru58 5.42 3.11 12.28; Ta65 1.89 1.71 14.81; C66 2.92 4.67 15.22; N67 3.31 3.41 14.57; C68 4.76 3.44 14.61; H69 3.20 5.53 14.58; H70 1.86 4.72 15.41; H71 3.44 4.79 16.17; H72 5.22 2.53 14.14; H73 5.17 3.45 15.62; H74 5.15 4.39 14.16; C75 -1.29 2.03 14.91; N76 -0.12 2.85 14.59; C77 -0.40 4.16 15.20; H78 -1.37 1.82 15.99; H79 -1.25 1.04 14.43; H80 -2.22 2.53 14.61; H81 0.23 4.94 14.79; H82 -0.29 4.14 16.29; H83 -1.44 4.46 14.97; C84 3.42 -1.05 14.74; N85 3.74 0.38 14.66; C86 4.91 0.47 15.56; H87 2.46 -1.30 14.20; H88 3.18 -1.36 15.76; H89 4.27 -1.67 14.42; H90 4.64 0.12 16.56; H91 5.29 1.48 15.66; H92 5.73 -0.16 15.18; C93 0.85 2.39 17.74; N94 1.95 2.37 16.79; C95 3.15 2.69 17.54; H96 -0.07 2.02 17.29; H97 0.67 3.42 18.10; H98 1.07 1.79 18.63; H99 3.33 1.93 18.32; H100 4.03 2.71 16.91; H101 3.06 3.65 18.06; C102 1.33 -0.42 17.04; N103 0.99 0.06 15.70; C104 0.08 -0.94 15.18; H105 2.17 0.13 17.46; H106 0.47 -0.33 17.72; H107 1.59 -1.48 17.01; H108 0.55 -1.94 15.11; H109 -0.81 -1.06 15.82; H110 -0.31 -0.66 14.18"}, "reactions": [{"sort": "scission of one of its C–H bonds", "equation": "Ta(NMe₂)₅ → C₁₀H₂₉N₅Ta* + H*, by C–H scission", "reacting_bonds": {"where_the_path's_search_began": "at a C bonded to three H and one N, over one Ru atom", "bonds_to_break": ["C68–H74"], "pairs_that_the_search_drew_together": ["H74–Ru58", "C68–Ru58"]}, "outcome": "One saddle was found on the path. The product has a lower form, which a learned potential found and DFT relaxed, and the way to it wasn't calculated. The reaction energy is that form's.", "values": [{"quantity": "barrier, from the bound molecule to the highest saddle", "eV": {"r²SCAN+rVV10": 0.25, "optB88-vdW": 0.29, "rev-vdW-DF2": 0.21, "RPBE": 0.26}, "agreement": "The slab's 3 methods with dispersion span 0.08 eV, or 32% of r²SCAN+rVV10's value."}, {"quantity": "energy of the highest saddle, from the reactants apart", "eV": {"r²SCAN+rVV10": -2.14, "optB88-vdW": -1.31, "rev-vdW-DF2": -1.46, "RPBE": 2.72}, "agreement": "The slab's 3 methods with dispersion agree on the sign, and span 0.83 eV, or 39% of r²SCAN+rVV10's value. RPBE, without dispersion, has the opposite sign to r²SCAN+rVV10."}, {"quantity": "reaction energy with all the products on the surface, from the reactants apart", "eV": {"r²SCAN+rVV10": -3.26, "optB88-vdW": -2.35, "rev-vdW-DF2": -2.51, "RPBE": 1.76}, "agreement": "The slab's 3 methods with dispersion agree on the sign, and span 0.91 eV, or 28% of r²SCAN+rVV10's value. RPBE, without dispersion, has the opposite sign to r²SCAN+rVV10."}], "states": [{"state": "the path's start", "is": "a minimum", "energy_eV": -2.4, "lengths_Å": {"C68–H74": 1.12, "H74–Ru58": 2.24, "C68–Ru58": 2.42}, "bonded_neighbours_Å": {"Ru58": "H72 1.97, C68 2.42, 9 Ru at 2.55 to 2.77", "C68": "H73 1.10, H74 1.12, H72 1.12, N67 1.45, Ru58 2.42", "H74": "C68 1.12"}, "bader_charges_e": {"Ru58": 0.02, "C68": 0.25, "H74": 0.02, "sum over the atoms from the gas": -0.25}, "work_function_eV": 3.25, "dipole_e_Å": 1.06, "other_bonds_since_the_reactants": "Ru49–Ta65, Ru50–Ta65, Ru50–N76, Ru52–H87, Ru53–Ta65, Ru53–N85, Ru54–Ta65, Ru54–N67 and 1 more formed"}, {"state": "the saddle", "is": "a saddle", "energy_eV": -2.14, "lengths_Å": {"C68–H74": 1.49, "H74–Ru58": 1.74, "C68–Ru58": 2.23}, "imaginary_wavenumber_per_cm": 951, "bonded_neighbours_Å": {"Ru58": "H74 1.74, C68 2.23, 9 Ru at 2.58 to 2.76", "C68": "H72 1.08, H73 1.09, N67 1.44, Ru58 2.23", "H74": "Ru58 1.74"}, "bader_charges_e": {"Ru58": 0.08, "C68": 0.19, "H74": -0.06, "sum over the atoms from the gas": -0.35}, "work_function_eV": 3.26, "dipole_e_Å": 1.05, "other_bonds_since_the_reactants": "Ru49–Ta65, Ru50–Ta65, Ru50–N76, Ru52–H87, Ru53–Ta65, Ru53–N85, Ru54–Ta65 and Ru54–N67 formed"}, {"state": "the path's end", "is": "a minimum", "energy_eV": -2.6, "lengths_Å": {"C68–H74": 2.23, "H74–Ru58": 1.88, "C68–Ru58": 2.12}, "bonded_neighbours_Å": {"Ru58": "H74 1.88, C68 2.12, 9 Ru at 2.60 to 2.78", "C68": "H72 1.07, H73 1.09, N67 1.45, Ru58 2.12", "H74": "Ru63 1.77, Ru59 1.86, Ru58 1.88"}, "bader_charges_e": {"Ru58": 0.17, "C68": 0.18, "H74": -0.26, "sum over the atoms from the gas": -0.58}, "work_function_eV": 3.32, "dipole_e_Å": 1.02, "other_bonds_since_the_reactants": "Ru49–Ta65, Ru50–Ta65, Ru50–N76, Ru52–C84, Ru52–H87, Ru53–N85, Ru54–Ta65, Ru54–N67 and 2 more formed"}, {"state": "the settled product", "bonded_neighbours_Å": {"Ru58": "H72 1.83, C68 2.27, 9 Ru at 2.56 to 2.75", "C68": "H73 1.10, H72 1.16, N67 1.45, Ru59 2.17, Ru58 2.27", "H74": "Ru59 1.84, Ru60 1.88, Ru64 1.96"}, "bader_charges_e": {"Ru58": 0.05, "C68": 0.1, "H74": -0.29}, "work_function_eV": 3.32, "dipole_e_Å": 1.02}], "vibrations_at_its_top": {"method": "r²SCAN+rVV10, harmonic, with imaginary wavenumbers written as negative", "moving_atoms": "C10H30N5Ta", "zero_point_energy_less_the_reactants_eV": -0.16, "wavenumbers_per_cm": [3198, 3161, 3146, 3140, 3134, 3129, 3108, 3032, 3020, 3008, 3001, 2997, 2982, 2967, 2965, 2951, 2943, 2942, 2939, 2936, 2931, 2920, 2906, 2890, 2860, 2830, 2825, 2734, 2585, 1626, 1593, 1512, 1506, 1503, 1494, 1487, 1483, 1482, 1475, 1472, 1470, 1465, 1464, 1459, 1446, 1444, 1436, 1434, 1427, 1423, 1416, 1413, 1410, 1405, 1391, 1377, 1362, 1321, 1249, 1219, 1216, 1187, 1182, 1154, 1145, 1144, 1141, 1132, 1129, 1125, 1124, 1101, 1096, 1093, 1090, 1085, 1079, 1058, 1054, 1028, 1010, 1005, 986, 963, 947, 935, 903, 885, 766, 648, 581, 553, 549, 535, 531, 512, 486, 456, 445, 435, 415, 403, 384, 357, 344, 333, 326, 324, 316, 307, 306, 292, 284, 279, 264, 263, 255, 252, 245, 243, 226, 218, 204, 188, 179, 167, 157, 152, 134, 124, 113, 96, 91, 86, 57, 56, 36, -953]}, "positions_Å": {"the saddle": "Ru50 0.00 3.09 12.42; Ru52 2.68 -1.56 12.29; Ru53 4.03 0.72 12.45; Ru54 2.72 3.15 12.45; Ru58 5.40 3.12 12.30; Ta65 1.89 1.79 14.80; C66 3.11 4.73 15.03; N67 3.41 3.40 14.49; C68 4.84 3.29 14.45; H69 3.64 5.52 14.45; H70 2.05 4.95 15.00; H71 3.47 4.82 16.06; H72 5.22 2.28 14.42; H73 5.33 3.85 15.26; H74 5.42 4.33 13.56; C75 -1.29 2.12 14.95; N76 -0.12 2.91 14.60; C77 -0.37 4.23 15.20; H78 -1.36 1.93 16.03; H79 -1.28 1.13 14.47; H80 -2.22 2.63 14.64; H81 0.36 4.97 14.88; H82 -0.38 4.18 16.29; H83 -1.35 4.61 14.87; C84 3.31 -1.04 14.72; N85 3.69 0.37 14.68; C86 4.82 0.40 15.64; H87 2.36 -1.23 14.15; H88 3.02 -1.37 15.72; H89 4.15 -1.69 14.42; H90 4.50 -0.06 16.59; H91 5.16 1.40 15.88; H92 5.67 -0.18 15.25; C93 0.96 2.60 17.71; N94 2.04 2.54 16.74; C95 3.26 2.86 17.45; H96 0.03 2.21 17.31; H97 0.80 3.64 18.04; H98 1.20 2.03 18.62; H99 3.48 2.08 18.20; H100 4.12 2.91 16.79; H101 3.18 3.81 18.00; C102 1.34 -0.24 17.11; N103 0.97 0.19 15.76; C104 0.05 -0.82 15.28; H105 2.18 0.31 17.50; H106 0.49 -0.14 17.80; H107 1.60 -1.31 17.11; H108 0.50 -1.83 15.27; H109 -0.85 -0.88 15.92; H110 -0.31 -0.59 14.26", "the settled product": "Ru50 -0.02 3.07 12.41; Ru53 4.06 0.76 12.45; Ru54 2.66 3.16 12.39; Ru58 5.41 3.14 12.29; Ru59 4.11 5.42 12.35; Ru60 2.67 7.78 12.31; Ru64 0.02 -1.55 12.29; Ta65 2.08 1.69 14.78; C66 2.42 4.79 15.08; N67 3.12 3.67 14.43; C68 4.44 4.15 14.08; H69 1.92 5.47 14.36; H70 1.68 4.41 15.78; H71 3.13 5.42 15.62; H72 5.20 3.28 14.11; H73 4.87 4.81 14.85; H74 3.99 6.96 13.35; C75 -1.13 1.71 14.86; N76 -0.10 2.71 14.57; C77 -0.59 3.93 15.26; H78 -1.11 1.39 15.91; H79 -0.97 0.77 14.30; H80 -2.14 2.10 14.65; H81 -0.05 4.81 14.94; H82 -0.51 3.83 16.35; H83 -1.65 4.09 15.01; C84 4.01 -0.82 14.94; N85 4.03 0.61 14.66; C86 5.21 1.09 15.39; H87 3.13 -1.32 14.52; H88 4.03 -1.02 16.02; H89 4.93 -1.31 14.53; H90 5.13 0.79 16.45; H91 5.32 2.17 15.36; H92 6.13 0.65 14.97; C93 1.11 2.32 17.73; N94 2.16 2.41 16.73; C95 3.29 3.09 17.34; H96 0.25 1.78 17.35; H97 0.78 3.33 18.03; H98 1.47 1.83 18.64; H99 3.71 2.47 18.15; H100 4.08 3.29 16.63; H101 2.99 4.04 17.80; C102 1.81 -0.42 17.06; N103 1.37 0.02 15.74; C104 0.49 -1.04 15.28; H105 2.60 0.21 17.45; H106 0.98 -0.42 17.78; H107 2.18 -1.45 17.01; H108 1.02 -2.00 15.19; H109 -0.35 -1.20 15.97; H110 0.06 -0.80 14.30"}}, {"sort": "scission of its Ta–NMe₂ bond", "equation": "Ta(NMe₂)₅ → Ta(NMe₂)₄* + NMe₂*", "reacting_bonds": {"where_the_path's_search_began": "with the molecule's Ta brought to a Ru atom bonded to nine Ru, and its N to a Ru atom bonded to nine Ru", "bonds_to_break": ["Ta65–N76"], "pairs_that_the_search_drew_together": ["Ta65–Ru49", "N76–Ru50"]}, "outcome": "One saddle was found on the path.", "doubts": ["Some of these results are doubtful; see the notes after them."], "values": [{"quantity": "barrier, from the bound molecule to the highest saddle", "eV": {"r²SCAN+rVV10": 0.08, "optB88-vdW": 0.05, "rev-vdW-DF2": 0.08, "RPBE": 0.07}, "agreement": "The slab's 3 methods with dispersion span 0.03 eV, about a value near zero."}, {"quantity": "energy of the highest saddle, from the reactants apart", "eV": {"r²SCAN+rVV10": -2.32, "optB88-vdW": -1.54, "rev-vdW-DF2": -1.6, "RPBE": 2.53}, "agreement": "The slab's 3 methods with dispersion agree on the sign, and span 0.78 eV, or 34% of r²SCAN+rVV10's value. RPBE, without dispersion, has the opposite sign to r²SCAN+rVV10."}, {"quantity": "reaction energy with all the products on the surface, from the reactants apart", "eV": {"r²SCAN+rVV10": -3.36, "optB88-vdW": -2.53, "rev-vdW-DF2": -2.6, "RPBE": 1.52}, "agreement": "The slab's 3 methods with dispersion agree on the sign, and span 0.83 eV, or 25% of r²SCAN+rVV10's value. RPBE, without dispersion, has the opposite sign to r²SCAN+rVV10."}], "states": [{"state": "the saddle", "is": "a saddle", "energy_eV": -2.32, "lengths_Å": {"Ta65–N76": 2.84, "Ta65–Ru49": 2.67, "N76–Ru50": 2.13}, "imaginary_wavenumber_per_cm": 27, "bonded_neighbours_Å": {"Ru49": "9 Ru at 2.57 to 2.76, Ta65 2.67", "Ru50": "N76 2.13, 9 Ru at 2.66 to 2.78", "Ta65": "N103 2.07, N94 2.07, N85 2.15, N67 2.27, Ru49 2.67, Ru54 2.91, Ru53 3.06", "N76": "C75 1.45, C77 1.47, Ru50 2.13"}, "bader_charges_e": {"Ru49": -0.27, "Ru50": 0.19, "Ta65": 2.27, "N76": -1.07, "sum over the atoms from the gas": -0.29}, "work_function_eV": 3.27, "dipole_e_Å": 1.04, "other_bonds_since_the_reactants": "Ru53–Ta65, Ru53–N85, Ru54–Ta65, Ru54–N67, Ru61–H79 and Ru64–H110 formed"}, {"state": "the path's end", "is": "a minimum", "energy_eV": -3.36, "lengths_Å": {"Ta65–N76": 4.49, "Ta65–Ru49": 2.64, "N76–Ru50": 2.21}, "bonded_neighbours_Å": {"Ru49": "9 Ru at 2.60 to 2.79, Ta65 2.64", "Ru50": "N76 2.21, 9 Ru at 2.58 to 2.81", "Ta65": "N94 2.08, N103 2.08, N85 2.10, N67 2.25, Ru49 2.64, Ru53 2.78, Ru54 2.98", "N76": "C75 1.46, C77 1.46, Ru62 2.12, Ru50 2.21"}, "bader_charges_e": {"Ru49": -0.29, "Ru50": 0.14, "Ta65": 2.18, "N76": -1.05, "sum over the atoms from the gas": -0.37}, "work_function_eV": 3.14, "dipole_e_Å": 1.12, "other_bonds_since_the_reactants": "Ru53–Ta65, Ru53–N85, Ru54–Ta65, Ru54–N67 and Ru62–N76 formed"}], "notes_on_the_results": {"doubts": ["In the saddle the molecule comes within 2.7 Å of its periodic image, so the values are those of a crowded layer."]}}], "rates": {"about": "Rates are by transition-state theory, from each named method's energies on r²SCAN+rVV10's structures, with a value for each temperature. The spread is the range of the methods' logarithms. rev-vdW-DF2 and optB88-vdW are close kin, so their agreement shows little. Gases are ideal, with their translation, rigid rotation, symmetry number and spin. Calculated vibrations are r²SCAN+rVV10's harmonic ones, of the whole molecule and of the surface's light atoms that it engages. A small imaginary one counts as real, and any under 50 cm⁻¹ is raised to that. Estimated vibrations come from a rule of ours, which turns a gas's rigid motions into soft vibrations and is fitted to calculated ones, so their prefactors are only typical ones. On 919 calculated states, most of them outside that fit, it misses the free energy's thermal part by 12% on average (about 13-fold in a rate at 280 °C), and by far more with bulky ligands, so it's shifted to match a like calculated state where there is one. Every site is taken to cover 0.2 nm², to match the calculated one, to ignore its neighbours and to trap each molecule that strikes it while it's empty. Desorption follows from that by detailed balance. “At once” marks a constant over kT/h, about 10¹³ s⁻¹, where this theory fails and no spread is given. A reaction's rate is how fast an unreacted site is converted for good, if that were its only reaction. A product can fall back until its by-product leaves, or until a further step uses it up, which is assumed to take a second. Only the time that a site spends unreacted is counted, so a rate can exceed that step's. An H atom that splits off an arriving molecule on a metal is assumed not to return. The rate includes the wait for a molecule, so it can't exceed the collisions, and methods that all reach that limit may still differ on the barrier. Tunnelling, other conformers and a weakly bound molecule's free gliding are left out, so the spread isn't the whole error. These are single steps on an ideal face, and not rates of growth.", "celsius": [150, 250, 350, 450], "gas_pressure_Pa": 10, "log10_collisions_with_a_site_per_second": [4.1, 4.1, 4.0, 4.0], "the_whole_molecule": {"vibrations": "calculated", "entropy_of_adsorption_J_per_mol_K_at_250_C_and_1_bar": -294, "desorption": {"log10_prefactor_per_second_at_250_C": 23.2, "arrhenius_activation_energy_eV_at_250_C": {"r²SCAN+rVV10": 2.43, "rev-vdW-DF2": 1.7, "optB88-vdW": 1.63}, "log10_rate_constant_per_second": {"r²SCAN+rVV10": [-5.7, -0.2, 3.5, 6.2], "rev-vdW-DF2": [2.9, 6.8, 9.4, 11.2], "optB88-vdW": [3.8, 7.5, 10.0, 11.8], "spread": [9.5, 7.7, 6.5, 5.6]}}, "log10_share_of_sites_taken_if_it_did_not_react": {"r²SCAN+rVV10": [0.0, 0.0, -0.1, -2.2], "rev-vdW-DF2": [0.0, -2.7, -5.4, -7.3], "optB88-vdW": [-0.2, -3.4, -6.0, -7.8], "spread": [0.2, 3.4, 5.9, 5.6]}}, "reactions": [{"equation": "Ta(NMe₂)₅ → C₁₀H₂₉N₅Ta* + H*, by C–H scission", "vibrations": "calculated and estimated", "over_its_transition_state_from_the_bound_molecule": {"log10_prefactor_per_second_at_250_C": 13.1, "arrhenius_activation_energy_eV_at_250_C": {"r²SCAN+rVV10": 0.14, "rev-vdW-DF2": 0.11, "optB88-vdW": 0.18}, "log10_rate_constant_per_second": {"r²SCAN+rVV10": [11.4, 11.7, 12.0, 12.1], "rev-vdW-DF2": [11.9, 12.1, 12.3, 12.4], "optB88-vdW": [11.0, 11.4, 11.7, 11.9], "spread": [0.9, 0.7, 0.6, 0.5]}}, "log10_reverse_rate_constant_per_second": {"r²SCAN+rVV10": [0.0, 2.4, 4.1, 5.3], "rev-vdW-DF2": [0.8, 3.1, 4.6, 5.8], "optB88-vdW": [1.0, 3.2, 4.8, 5.9], "spread": [1.0, 0.8, 0.7, 0.6]}, "log10_chance_that_a_colliding_molecule_reacts_before_it_leaves": {"r²SCAN+rVV10": [0.0, 0.0, 0.0, 0.0], "rev-vdW-DF2": [0.0, 0.0, 0.0, 0.0], "optB88-vdW": [0.0, 0.0, 0.0, -0.2], "spread": [0.0, 0.0, 0.0, 0.2]}, "log10_rate_per_site_per_second_if_it_were_the_only_reaction": {"r²SCAN+rVV10": [4.1, 4.1, 4.0, 4.0], "rev-vdW-DF2": [4.1, 4.1, 4.0, 4.0], "optB88-vdW": [4.1, 4.1, 4.0, 3.7], "spread": [0.0, 0.0, 0.0, 0.3]}}, {"equation": "Ta(NMe₂)₅ → Ta(NMe₂)₄* + NMe₂*", "vibrations": "calculated", "over_its_transition_state_from_the_bound_molecule": {"log10_prefactor_per_second_at_250_C": 12.6, "arrhenius_activation_energy_eV_at_250_C": {"r²SCAN+rVV10": 0.06, "rev-vdW-DF2": 0.07, "optB88-vdW": 0.04}, "log10_rate_constant_per_second": {"r²SCAN+rVV10": [11.9, 12.0, 12.1, 12.2], "rev-vdW-DF2": [11.8, 12.0, 12.1, 12.1], "optB88-vdW": [12.1, 12.2, 12.3, 12.3], "spread": [0.3, 0.2, 0.2, 0.2]}}, "log10_reverse_rate_constant_per_second": {"r²SCAN+rVV10": [-0.3, 2.1, 3.8, 4.9], "rev-vdW-DF2": [0.1, 2.5, 4.0, 5.2], "optB88-vdW": [0.4, 2.7, 4.2, 5.3], "spread": [0.7, 0.6, 0.4, 0.4]}, "log10_chance_that_a_colliding_molecule_reacts_before_it_leaves": {"r²SCAN+rVV10": [0.0, 0.0, 0.0, 0.0], "rev-vdW-DF2": [0.0, 0.0, -1.4, -4.3], "optB88-vdW": [0.0, 0.0, -2.0, -4.8], "spread": [0.0, 0.0, 2.0, 4.8]}, "log10_rate_per_site_per_second_if_it_were_the_only_reaction": {"r²SCAN+rVV10": [4.1, 4.1, 4.0, 3.9], "rev-vdW-DF2": [4.1, 4.1, 2.6, -0.3], "optB88-vdW": [4.1, 4.1, 2.0, -0.8], "spread": [0.0, 0.0, 2.0, 4.7]}}]}, "run_times": ["placing of the adsorbate's starts, by geometry alone: 11 s on 4 vCPUs (Intel Xeon).", "relaxations with a learned potential, and not DFT, 2 runs (110 atoms): 1 to 47 s each on one shared H100.", "anneals by molecular dynamics, and relaxations with a learned potential, and not DFT, 3 runs (110 atoms): 16 to 49 s each on one shared H100.", "search for poses with the learned potential PET-MAD-S 1.6.0 and D3 (110 atoms): 1,555 s on 16 vCPUs (AMD EPYC).", "r²SCAN+rVV10 relaxation, with the learned potential PET-MAD choosing the steps, 10 runs (64 to 110 atoms): 88 to 1,427 s each on 16 vCPUs (AMD EPYC, Intel Xeon).", "r²SCAN+rVV10 single point, with a search for lower electronic states, 10 runs (64 to 110 atoms): 700 to 3,531 s each on 16 vCPUs (AMD EPYC, Intel Xeon).", "r²SCAN+rVV10 relaxation of a molecule in the DFT code, with the learned potential PET-MAD choosing the steps (46 atoms): 90 s on 16 vCPUs (AMD EPYC).", "r²SCAN+rVV10 single point of a molecule in the DFT code, with a search for lower electronic states (46 atoms): 39 s on 16 vCPUs (AMD EPYC).", "search for the step's paths with the learned potential PET-MAD and D3(BJ), 2 runs (110 atoms): 1,064 to 4,220 s each on 32 vCPUs (AMD EPYC, Intel Xeon).", "r²SCAN+rVV10 search for saddles and their ends in the DFT code, with the learned potential PET-MAD choosing the steps, 2 runs (110 atoms): 4,705 to 5,378 s each on 32 vCPUs (Intel Xeon).", "rev-vdW-DF2 single point of a molecule in the DFT code, with a search for lower electronic states (46 atoms): 35 s on 16 vCPUs (Intel Xeon).", "optB88-vdW single point of a molecule in the DFT code, with a search for lower electronic states (46 atoms): 66 s on 16 vCPUs (Intel Xeon).", "RPBE single point of a molecule in the DFT code, with a search for lower electronic states (46 atoms): 55 s on 16 vCPUs (Intel Xeon).", "rev-vdW-DF2 single point, with a search for lower electronic states, 3 runs (64 to 110 atoms): 237 to 808 s each on 16 vCPUs (AMD EPYC, Intel Xeon).", "optB88-vdW single point, with a search for lower electronic states, 3 runs (64 to 110 atoms): 221 to 1,077 s each on 16 vCPUs (AMD EPYC, Intel Xeon).", "RPBE single point, with a search for lower electronic states, 3 runs (64 to 110 atoms): 198 to 717 s each on 16 vCPUs (AMD EPYC, Intel Xeon).", "rev-vdW-DF2 single points on 3 structures in the DFT code, with a search for lower electronic states, 2 runs (110 atoms): 1,600 to 2,156 s each on 16 vCPUs (AMD EPYC, Intel Xeon).", "optB88-vdW single points on 3 structures in the DFT code, with a search for lower electronic states, 2 runs (110 atoms): 1,172 to 2,765 s each on 16 vCPUs (AMD EPYC, Intel Xeon).", "RPBE single points on 3 structures in the DFT code, with a search for lower electronic states, 2 runs (110 atoms): 1,027 to 3,874 s each on 16 vCPUs (AMD EPYC, Intel Xeon).", "r²SCAN+rVV10 force constants by finite differences in the DFT code, 42 runs (46 to 110 atoms): 990 to 5,281 s each on 16 vCPUs (AMD EPYC, Intel Xeon)."]}